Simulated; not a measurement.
{"formula": "Ti3O3N2", "space_group": "Cmcm", "property": "point defect", "of": {"defect": "Cr on Ti's site", "site": ["Ti", "8f", 0, 0.1433, 0.5528]}, "method": {"name": "HSE06 supercell at one k-point, with the atoms held where r²SCAN left them after a search in PBEsol, and corrected for its size", "program": "VASP 6.6.1, with our DFT code for the band gap and the permittivities, and pydefect 0.10.1 for the correction", "known_error": "Twelve levels of V to Ni in five semiconductors, none an oxide or halide, lay 0.2 eV too near the valence band on average and up to 0.75."}, "notes": ["Where Cr has a partly filled d or f shell, its levels are less sure, since its structures and spins are r²SCAN's, and a hybrid too can misplace such a shell.", "Only the nearest neighbours are listed, so longer bonds may be left out.", "In such a compound of Ti, HSE06's gap may be too wide as well as too narrow, and the levels' depths err with it.", "The remaining notes are on the crystal's structure and ground state.", "The gap in r²SCAN is typically 20 to 30% too narrow, by our tests."], "caution": "Some of these results are doubtful; see the notes after them.", "structure": {"cell": {"a": 3.814, "b": 9.749, "c": 9.833}, "sites": [["Ti", "4c", 0, 0.1992, 0.25], ["Ti", "8f", 0, 0.1433, 0.5528], ["O", "4c", 0, 0.7511, 0.25], ["O", "8f", 0, 0.0449, 0.118], ["N", "8f", 0, 0.3071, 0.0772]], "relaxed_in": "r²SCAN", "starting_structure": "a calculated one from the Materials Project"}, "values": {"host_band_gap_eV": 2.73, "stable_charges": [2, 1, 0, -1], "transition_levels": [{"charges": "+2/+1", "above_valence_band_eV": 0.31, "below_conduction_band_eV": 2.42}, {"charges": "+1/0", "above_valence_band_eV": 0.74, "below_conduction_band_eV": 2.0}, {"charges": "0/-1", "above_valence_band_eV": 1.14, "below_conduction_band_eV": 1.59}]}, "ground_state": {"method": "r²SCAN", "program": "our DFT code", "energy_above_hull_meV_per_atom": 14, "magnetic_order": "none"}, "notes_on_the_results": {"notes": ["Charges from +2 to −4 were calculated, in a supercell of 80 atoms whose images lie 9.7 Å apart. There, at one mean-value k-point, away from Γ, VASP relaxed 37 defect structures with PBEsol, and then, with r²SCAN, the best at each charge that the defect held. A relaxation stops, often at its first step in the second functional, once it is predicted to gain under 4 meV more in the first or 8 meV in the second, and that gain is counted. One that runs out of steps may have up to 50 meV left. The size correction (after Kumagai and Oba) uses a static permittivity of 22 to 58 by axis. Of two sites it is on the one that is lowest at a charge of +2, by 0.79 eV in PBEsol. Its other charges were started only there, and on another site its levels may differ.", "VASP then ran HSE06 on four of the defect's structures and on the perfect cell, with the atoms held. Those are the states that were stable in r²SCAN or might become so, and the hybrid hasn't tested any other charge. The valence-band top is the perfect cell's highest level, moved by r²SCAN's step from its k-point to the true top, and the gap of 2.7 eV is HSE06's by our DFT code.", "As the Fermi level rises through the gap, the defect's charge goes from +2 to +1, then 0, then −1. (+2/+1) lies 0.31 eV above the valence-band top and 2.42 eV below the conduction-band bottom. (+1/0) lies 0.74 eV above the valence-band top and 2.00 eV below the conduction-band bottom. (0/−1) lies 1.14 eV above the valence-band top and 1.59 eV below the conduction-band bottom.", "Counting from the valence-band top, the study from r²SCAN's energies, in the same gap, has (+2/+1) at 0.64 eV; (+1/0) at 1.04 eV; (0/−1) at 1.36 eV.", "At a charge of +2, it has 1 O at 1.73 Å and 3 N at 1.73 to 1.80 Å, where Ti had 3 O at 1.93 to 2.20 Å and 3 N at 1.98 to 2.05 Å (of which 2 O are now 2.24 to 2.65 Å away), and lies 0.4 Å off the site. At a charge of +1, with one unpaired electron and 78% of the atoms' spin on one Cr, it has 3 N at 1.70 to 2.02 Å and 2 O at 1.79 to 1.96 Å, where Ti had 3 O at 1.93 to 2.20 Å and 3 N at 1.98 to 2.05 Å (of which 1 O is now 2.42 Å away). At a charge of 0, with two unpaired electrons and 89% of the atoms' spin on one Cr, it has 3 O at 1.80 to 2.34 Å and 3 N at 1.92 to 2.04 Å, where Ti had 3 O at 1.93 to 2.20 Å and 3 N at 1.98 to 2.05 Å. At a charge of −1, with three unpaired electrons and 92% of the atoms' spin on one Cr, it has 3 O at 1.96 to 2.13 Å and 3 N at 2.00 to 2.07 Å, where Ti had 3 O at 1.93 to 2.20 Å and 3 N at 1.98 to 2.05 Å.", "Another form of this crystal is 4 meV per atom lower, so this one may be unstable to a distortion that this supercell can't hold."]}, "run_times": {"this_property": ["Our DFT code, r²SCAN single point (16 atoms, 48 k-points): 15 s on 4 vCPUs (Intel Xeon).", "Our DFT code, HSE06 single point with band energies (16 atoms, 81 k-points, bands at 3 k-points): 98 s on 16 vCPUs (AMD EPYC).", "Our DFT code, r²SCAN single point with band energies (16 atoms, 108 k-points, bands at 4 k-points): 11 s on 4 vCPUs (AMD EPYC).", "Our DFT code, r²SCAN DFPT Γ-point phonons, permittivity and Born charges with their ground state (16 atoms, 80 k-points, further k-points of its own for the field's response): 36 s on 16 vCPUs (AMD EPYC).", "pydefect, finite-size charge corrections, 37 runs: 2 to 4 s each on 4 vCPUs, summing to 1.8 min.", "Its runs, timed or not, include those on the perfect crystal, and the semilocal search for the defect's structures."]}}